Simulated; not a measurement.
{"formula": "Ni3CoSe6", "space_group": "R3", "property": "Bader charges", "method": {"name": "r²SCAN, with Bader's analysis of the density", "program": "our DFT code", "known_error": "In our tests on over 100 crystals, our DFT code's and VASP's mean charges of an element differed by 0.01 e in the median, and by about 0.3 e at most, in perchlorates, where our DFT code's match a calculation with all the electrons."}, "notes": ["Sites are numbered by element in the order of the structure's list, and are given only where an element's atoms differ by 0.05 e or more.", "A Bader charge is not an oxidation state: in a salt it's usually smaller, and in an alloy it also counts how the atoms share the space.", "Our own script averages the atoms' charges, and gives any maximum of the density on a bond between two like atoms of a non-metal or metalloid to those atoms.", "Electrons between the atoms, as in an electride, count as an atom's unless the density has a maximum there.", "The remaining notes are on the crystal's structure and ground state.", "Without a U, r²SCAN can turn an insulating sulfide or selenide with moments into a metal, as r²SCAN did GaV₄S₈ in our tests, though most such metals had no gap in HSE06 either.", "r²SCAN can give a metal moments that are too large, or that the real one lacks, and can choose the wrong order."], "caution": "The crystal's structure or ground state is in some doubt; see the notes after the results.", "structure": {"cell": {"a": 6.119, "c": 15.954}, "sites": [["Ni", "3a", 0, 0, 0], ["Ni", "3a", 0, 0, 0.1949], ["Ni", "3a", 0, 0, 0.4981], ["Co", "3a", 0, 0, 0.6933], ["Se", "9b", 0.0037, 0.698, 0.5974], ["Se", "9b", 0.0245, 0.3553, 0.7624]], "relaxed_in": "r²SCAN", "starting_structure": "a calculated one from the Alexandria database"}, "values": {"mean_charges_e": {"Ni": 0.52, "Co": 0.58, "Se": -0.35}, "charges_of_unlike_sites_e": {"Ni1": 0.5, "Ni2": 0.56, "Ni3": 0.5}, "mean_basin_volumes_Å3": {"Ni": 10.8, "Co": 10.5, "Se": 21.6}}, "ground_state": {"method": "r²SCAN", "program": "our DFT code", "energy_above_hull_meV_per_atom": 64, "magnetic_order": "ferromagnetic", "kind_of_order_is_decided_in_this_method": false}, "notes_on_the_results": {"notes": ["The remaining notes are on the crystal's structure and ground state.", "The magnetic order is undecided, since the lowest states are too close to rank with confidence."]}, "run_times": {"this_property": ["Our DFT code, r²SCAN single point with Bader charges (10 atoms, 8×8×8 k-mesh, spin-polarised): 2.5 min on 16 vCPUs (Intel Xeon)."]}}